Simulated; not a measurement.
{"step": "AlCl* → Al* + Cl*", "face": "Co(0001)", "about": "Part of a network of reactions for the thermal atomic layer deposition of Co on itself. The slab was cut from the crystal at rev-vdW-DF2's lattice (a = 2.478, c = 4.003 Å), and is 6.0 Å thick, with its lowest 50% of atoms held. It's a magnet in rev-vdW-DF2, with up to 1.7 μB on an atom, and the learned potentials that proposed its structures take no spin. In rev-vdW-DF2's tests of this slab with Cl, CO and an adatom, a finer k-mesh than the energies' moved an energy of adsorption by up to 0.02 eV (1.2%), a wider cell (where the site was the same) by 0.01 eV (0.7%), and more held layers by 0.02 eV (0.9%), where the percentages are of those energies' mean size. r²SCAN+rVV10 makes the clean slab a stronger magnet than rev-vdW-DF2 does (1.80 μB an atom against 1.67), and can stand apart on it: counted from CH₄ and H₂, it puts a C atom 0.67 eV higher, against at most 0.13 on the pure metals without spin.", "method": "Plane-wave PAW DFT in our DFT code. rev-vdW-DF2 made the structures and vibrations, from starts that learned potentials proposed, and r²SCAN+rVV10, optB88-vdW and RPBE are single points on those structures. optB88-vdW is close kin to rev-vdW-DF2, so their agreement shows little, and RPBE has no dispersion, so it binds large fragments too weakly. A star marks what is adsorbed. Each fragment is alone in its cell on a clean face, where a film that grows is crowded and rough. Energies are electronic, with no zero-point energy unless they say so. The slab is Co64, with its lowest 32 atoms held, in a cell of 0.85 nm² by 22.5 Å, with a dipole correction. Its k-mesh is 2×2 shifted for structures and 3×3 shifted for energies, which are extrapolated from a Gaussian smearing of 0.2 eV. Each energy had a search for lower electronic states. rev-vdW-DF2's also tested for a magnet, and the other methods have spin only where it found one. Wavenumbers are with the slab held still, so by the reduced mass the stretch of a bond to one of its atoms is too low, by up to about half where that atom is much the lighter. Reactants and products are each at their lowest found, and apart, from runs that aren't among those timed here. Free molecules and solids were relaxed in rev-vdW-DF2 too, in cells and meshes of their own, and each method has one cutoff for them and the slab. Atoms count as bonded within 1.22 times the sum of their covalent radii plus 0.1 Å, and hollows of different stacking aren't told apart.", "search": "The learned potential PET-MAD began 18 scans and 40 guesses with the bonds half made, and refined the lowest, which it also tried at 24 other places. Another learned potential climbed from 32 copies of the lowest tops. DFT tried 4 of the lowest paths, and a lower one may exist. Moves between sites and conformers are taken to be faster than the step. One calculator jumped between all these structures, which is the likely cause of any warning on its trajectory's energy.", "known_errors": ["Against 15 barriers of small molecules on Ru, Rh, Ir and NiAl, derived from measurements (three are those of functionals that match molecular beams, one of them RPBE), the mean absolute error was 0.41 eV (46% of the mean size) in rev-vdW-DF2, 0.50 (55%) in r²SCAN+rVV10, 0.35 (39%) in optB88-vdW and 0.16 (18%) in RPBE. On average rev-vdW-DF2 put the 7 from the gas 0.56 eV (77%) too low, the 5 splittings on the surface 0.29 eV (31%) too low and the 3 recombinations 0.28 eV (22%) too high. In rev-vdW-DF2, 29 differences between them of over 0.2 eV (0.87 on average) were 58% off, and 86% had the right sign. So rev-vdW-DF2 missed our pass mark (0.2 eV and 25%, with differences under 50% off and 85% right in sign). RPBE met it. Trends between faces are barely tested. No measured case had a halogen, a precursor or a large ligand, or was on Mo or a silicide.", "In all 26 whole reactions that were checked against tabulated enthalpies (of metal halides, carbonyls and RuO₄), all four methods put the way from the gaseous precursor to the film too far uphill, by a mean 1.6 to 1.9 eV a molecule (47% to 57% of the mean size). Their spread doesn't show this error, and how it's shared among the steps is unknown.", "A random 162 steps were searched again on PET-MAD alone, about three times as hard and from another seed. In rev-vdW-DF2 its top was over 0.1 eV lower (about 14% of a typical barrier) in 24, and that much higher in 11. Only 10 of the lower ones were converged saddles that lead to the products, and those were at most 0.5 eV lower.", "As a test of the program alone, VASP made r²SCAN+rVV10 single points on the same structures for 1099 steps of smaller fragments without spin. Its barriers differed from our DFT code's by a mean 0.004 eV (0.6% of their mean size), and by at most 0.03."], "outcome": "The top is a saddle that was converged on DFT's forces, with a negative curvature along its mode. DFT relaxations from its two sides gave the structures before and after it. Those could stop at 0.05 eV/Å, so either may be a shelf and no true minimum.", "top_above_the_reactants_eV": {"rev-vdW-DF2": 0.7, "r²SCAN+rVV10": 0.8, "optB88-vdW": 0.72, "RPBE": 1.09, "range": "0.39 eV, 47% of their mean size (0.10 eV without RPBE)"}, "top_above_the_free_molecule_eV": {"rev-vdW-DF2": -1.97, "r²SCAN+rVV10": -2.27, "optB88-vdW": -1.89, "RPBE": -1.15, "range": "1.12 eV, 62% of their mean size (0.38 eV without RPBE)", "signs": "agree"}, "reaction_energy_eV": {"rev-vdW-DF2": 0.43, "r²SCAN+rVV10": 0.56, "optB88-vdW": 0.48, "RPBE": 0.92, "range": "0.49 eV, 82% of their mean size (0.13 eV without RPBE)", "signs": "agree"}, "rates": {"about": "By transition-state theory, at kT/h over the highest in free energy of the top and the two sides, with no tunnelling, diffusion or count of equivalent paths. Where two fragments meet, a constant is per site, and is to be multiplied by both coverages. The adsorbate's atoms vibrate harmonically on a rigid slab, with imaginary modes and those under 50 cm⁻¹ raised to that, which understates the entropy of what is loosely bound.", "°C": [200, 300, 400], "forward": {"rev-vdW-DF2_zero_point_change_to_the_top_eV": -0.02, "rev-vdW-DF2_prefactor_over_the_top_at_300_°C_per_s": "1.8e+12", "log10_rate_constant_per_s": {"rev-vdW-DF2": [5.0, 6.3, 7.2], "r²SCAN+rVV10": [3.9, 5.4, 6.4], "optB88-vdW": [4.7, 6.0, 7.0], "RPBE": [0.8, 2.8, 4.2], "range": [4.2, 3.5, 3.0], "range_without_RPBE": [1.1, 0.9, 0.8]}}, "backward": {"rev-vdW-DF2_zero_point_change_to_the_top_eV": -0.01, "rev-vdW-DF2_prefactor_over_the_top_at_300_°C_per_s": "8.4e+12", "log10_rate_constant_per_s": {"rev-vdW-DF2": [10.2, 10.7, 11.0], "r²SCAN+rVV10": [10.5, 10.9, 11.2], "optB88-vdW": [10.5, 10.9, 11.2], "RPBE": [11.2, 11.6, 11.8], "range": [1.0, 0.9, 0.8], "range_without_RPBE": [0.3, 0.2, 0.2]}}, "from_the_gas": {"about": "Of an ideal gas that is trapped at every collision, and then either leaves or takes this step, on 15 sites a nm².", "collisions_per_site_and_s_at_10_Pa": [10000.0, 9300.0, 8600.0], "log10_chance_per_collision": {"rev-vdW-DF2": [0.0, 0.0, 0.0], "r²SCAN+rVV10": [0.0, 0.0, 0.0], "optB88-vdW": [0.0, 0.0, 0.0], "RPBE": [0.0, 0.0, 0.0], "range": [0.0, 0.0, 0.0], "range_without_RPBE": [0.0, 0.0, 0.0]}}}, "in_rev-vdW-DF2": {"apart": {"AlCl*": "Al to 3 Co", "Al*": "Al to 3 Co", "Cl*": "Cl to 3 Co"}, "along_the_path": {"before": {"eV_against_the_top_on_the_structures_mesh": -0.68, "parting_Al1–Cl2_Å": 2.1, "bonded": "Al to 3 Co"}, "top": {"eV_against_the_top_on_the_structures_mesh": 0.0, "parting_Al1–Cl2_Å": 2.39, "bonded": "Al to 3 Co; Cl to 2 Co"}, "after": {"eV_against_the_top_on_the_structures_mesh": -0.21, "parting_Al1–Cl2_Å": 4.0, "bonded": "Al to 3 Co; Cl to 3 Co"}}, "at_the_top": {"bonds_to_the_slab_Å": {"Al1–Co(s)": [2.35, 2.39, 2.58], "Cl2–Co(s)": [2.53, 2.57]}, "own_bonds_Å": {"Al1–Cl2": 2.39}, "bader_charge_e": 0.42, "bader_charges_e": {"Al1": 1.11, "Cl2": -0.7}, "work_function_eV": {"clean": 5.21, "with_it": 4.79}, "d_band_centre_of_the_bonded_atoms_when_clean_eV": -1.39, "moment_of_the_cell_μB": {"clean": 106.89, "with_it": 106.21}, "largest_move_of_a_slab_atom_Å": 0.1, "wavenumbers_cm-1": "27i 54 80 127 235 268", "structure_Å": "Al1 0.00 0.00 1.92; Cl2 2.36 0.17 2.22; Co(s) 0.15 -1.26 -0.06; Co(s) -1.07 0.98 0.02; Co(s) 1.44 0.98 0.01; Co(s) 2.66 -1.19 0.06"}}, "notes": ["No barrier was sought between the gas and its adsorbed state."], "run_times": ["a search for a fragment's poses with the learned potential PET-MAD (66 atoms): 94 s on 16 vCPUs (AMD EPYC).", "a search for a step's saddles with the learned potential PET-MAD (66 atoms): 523 s on 16 vCPUs (Intel Xeon).", "rev-vdW-DF2 search for a saddle and its ends in our DFT code, with the learned potential PET-MAD choosing the steps, 2 runs (66 atoms): 1,166 to 1,525 s each on 16 vCPUs (AMD EPYC, Intel Xeon).", "rev-vdW-DF2 relaxation of a slab in our DFT code (64 atoms): 82 s on 16 vCPUs (Intel Xeon).", "rev-vdW-DF2 single point on a slab in our DFT code, with a search for lower electronic states, 3 runs (64 to 66 atoms): 138 to 321 s each on 16 vCPUs (Intel Xeon).", "r²SCAN+rVV10 single point on a slab in our DFT code, with a search for lower electronic states, 2 runs (64 to 66 atoms): 241 to 366 s each on 16 vCPUs (AMD EPYC).", "optB88-vdW single point on a slab in our DFT code, with a search for lower electronic states, 2 runs (64 to 66 atoms): 200 to 277 s each on 16 vCPUs (Intel Xeon).", "RPBE single point on a slab in our DFT code, with a search for lower electronic states, 2 runs (64 to 66 atoms): 124 to 186 s each on 16 vCPUs (AMD EPYC, Intel Xeon).", "searches for saddles and their ends with a learned potential, and not DFT (66 atoms): 28 s on one shared H100.", "rev-vdW-DF2 force constants of an adsorbate by finite differences in our DFT code (66 atoms): 287 s on 16 vCPUs (AMD EPYC)."]}